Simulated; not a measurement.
{"formula": "Mo2Ga2C", "space_group": "P6_3/mmc", "property": "core-level shift in X-ray photoemission", "of": {"line": "Mo 3d", "reference": "molybdenum, in space group 229"}, "method": {"name": "r²SCAN without spin–orbit coupling, with a core electron lifted to the Fermi level on one atom in a supercell of 90 atoms, and the valence electrons relaxed (ΔSCF). Our own script subtracts the reference crystal's result", "program": "VASP 6.6.1", "known_error": "In our tests on 43 lines of metals it missed the measured shifts by 0.3 eV on average, and Pd's and Pt's in intermetallics were about 0.6 too high."}, "notes": ["A positive shift is a higher binding energy than the reference's. The initial-state part is from the level's depth in the ground state, and the screening part is positive where the hole is screened less well than in the reference. Satellites, vibrations and surfaces are left out.", "The level's depth is from the crystal's own cell, and the screening part from two runs of the supercell with the same settings, with the hole and without. There the hole's atom is a species of its own, and the others may have softer PAW files.", "The reference was calculated at its measured structure."], "values": {"binding_energy_from_the_fermi_level_eV": 227.77, "binding_energy_shift_eV": -0.13, "initial_state_part_eV": 0.09, "screening_part_eV": -0.23, "counted_from": "the Fermi level", "reference_counted_from": "the Fermi level"}, "structure": {"cell": {"a": 3.048, "c": 17.961}, "sites": [["Mo", "4f", "1/3", "2/3", 0.0652], ["Ga", "4f", "1/3", "2/3", 0.6817], ["C", "2a", 0, 0, 0]], "relaxed_in": "r²SCAN", "starting_structure": "a calculated one from the Materials Cloud three-dimensional crystals database, as copied in the data set Massive Atomic Diversity"}, "ground_state": {"method": "r²SCAN", "program": "our DFT code", "energy_above_hull_meV_per_atom": 22, "magnetic_order": "none"}, "run_times": {"this_property": ["VASP, r²SCAN ground state with its core levels, 2 runs: 26 s (1 atom, 24×24×24 k-mesh) and 2.1 min (10 atoms, 768 k-points) on 16 vCPUs.", "VASP, r²SCAN ΔSCF core-level binding energy from a ground state and a core-hole run, 2 runs: 4.3 min (27 atoms, 4×4×4 k-mesh) and 50 min (90 atoms, 32 k-points) on 16 vCPUs (AMD EPYC).", "Together these used 15 vCPU-hours.", "Its runs, timed or not, include those on its reference."]}}